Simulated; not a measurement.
{"film": "amorphous In–Zn oxide (In:Zn = 1:2)", "defect": "an oxygen vacancy", "method": "Plane-wave PAW DFT in VASP 6.6.1, with the potentials In_d, Ga_d_GW, Zn, O and H, at 450 eV, in a periodic amorphous cell of about 72 metal atoms, made self-consistent at the one k-point (¼, ¼, ¼). Each run begins with a rough one in PBEsol, which in a charged cell gives a BRMIX warning, as it starts from neutral atoms. Every run is a single point at a structure that r²SCAN relaxed in our DFT code, in a cell that a learned potential had quenched. A defect's structure is a minimum from a search about one site. It needn't be the lowest there, nor its charge the stable one. The cell has one defect for about 100 O, and a uniform background cancels any charge. Its O are matched to the perfect film's by the least movement, which also names any vacant site, and a distance from the defect is from the nearest of that site and its H. The O K edge is the absorption of X-rays by one O's 1s electron, in the dipole approximation, as the mean of three polarisations. The cell is made self-consistent, without spin, with a whole 1s electron or half of one taken from that O and from the cell, in the meta-GGA r²SCAN or LAK. With that density held, the empty levels are found at four special k-points. A line's energy is its level, plus the cost in total energy of the whole hole in the same functional, plus one constant for each method, which puts crystalline ZnO's highest peak at 537.6 eV, the median of seven published spectra, which span 1.1 eV. Lines are Gaussians, 1 eV wide at half height, and there are no vibrations or excitations of a second electron. Everything is for 528 to 548 eV. The edge is where the cross-section first reaches 0.25 Mb, the mean energy is weighted by it, and a peak is a maximum that stands out by 3% of the highest. An initial-state shift is the depth of r²SCAN's 1s level with no hole, less the mean in the perfect cell. For that, the levels of the half of the atoms that lie furthest from the defect are aligned with the perfect cell's. The O is the hydroxyl's, or at a vacancy the one within 4 Å whose level the vacancy changes most, up or down. It's compared with the O at the same site of the perfect film. A film's spectrum would be the mean over all its O. The initial-state shifts aren't corrected for the charged defect's periodic images or background. In, Ga and Zn count as bonded to O within 2.65, 2.35 and 2.5 Å, and to H within 2.45, 2.2 and 2.25, and H to O within 1.3.", "film's_making": "The film is modelled by 7 cubic, periodic and stoichiometric cells of 156 atoms, with no surface and no hydrogen of their own. A learned potential cooled each from a melt, at 10 K/ps from 1,900 to 700 K, at no pressure. 1 more of this film's cells was dropped for beginning to crystallise. r²SCAN relaxed the cells to zero pressure, though a cube keeps a shear stress of about 1 GPa, and aged them: it put a vacancy (neutral, and +2) or a proton at each O, or a hydride beside each metal atom, relaxed, undid that and relaxed again, and kept any form that was over 0.04 eV lower with no O–O or metal–metal bond. A wider search can still find lower ones. A sputtered or ALD film isn't made so, and its structure may differ.", "known_errors": "At three sites in r²SCAN with a whole hole, a 3×3×3 mesh in place of the four k-points changed the cross-section by 1% on average, and moved the edge and peaks by at most 0.1 eV, though a faint peak can come or go. No larger cell was tried, and no second code has repeated a spectrum.", "lab_check": "Six measured peaks of crystalline β-Ga₂O₃, In₂O₃ and Mg(OH)₂ were compared with our nearest ones. On the scale that we had fixed beforehand, from the highest peaks of ZnO and MgO, r²SCAN's with a whole hole were 1.0 eV off on average, or 30% of the peaks' spacing, which misses our bar of 15%. That matched different peaks of MgO, so after seeing the spectra we set the scale here on ZnO alone. On it the miss is 0.5 eV (15%) with a whole hole in either functional, which is no fresh test. Half a hole does as well on the oxides, but gives no separate first peak in the hydroxide. The heights weren't checked, and we found no measured spectrum of a film like these or of a defect.", "series": "O K edges: oxygen vacancies in amorphous In–Zn oxide (In:Zn = 1:2)", "cell": {"name": "cell 6, site 117, from a later search", "atoms_with_no_defect": "In24 Zn48 O84", "side_Å": 12.61, "film's_density_g/cm³": 6.17}, "charge": "+2", "metals_about_the_vacant_site_in_the_perfect_film": "In2Zn2", "atoms_within_4_Å_of_the_defect_or_described_below,_by_their_numbers_in_this_cell,_xyz_in_Å": "the vacant site: 0.00 0.00 0.00; Zn 66: -1.70 1.28 -0.33; O 93: 2.05 -0.44 1.06; In 15: 0.42 -0.29 2.44; In 18: 2.43 0.98 -0.38; Zn 57: -0.63 -1.98 -1.64; O 152: -0.10 1.81 2.09; O 98: -2.62 0.58 1.21; O 108: 1.84 0.37 -2.27; O 127: 0.02 -2.36 1.82; O 81: 1.18 -2.40 -1.33; O 89: -0.81 2.86 -0.66; O 141: -0.81 -0.84 -3.12; Zn 60: 1.38 -3.00 0.51; Zn 64: 0.47 3.31 0.80; O 118: -3.04 0.64 -1.54; Zn 43: 0.32 0.76 -3.51; O 130: -1.89 -3.05 -0.76; O 116: 2.04 3.01 -0.48; Zn 54: -1.69 -3.11 1.19; Zn 53: -2.02 2.21 2.28", "O": "atom 93", "is": "the most changed O within 4 Å", "neighbours_(and_how_many_O_each_metal_has)": "In at 2.05 Å (4 O), In at 2.15 Å (5 O), In at 2.27 Å (5 O)", "from_the_defect_Å": 2.35, "in_the_perfect_film": "In at 2.07 Å (5 O), In at 2.16 Å (5 O), In at 2.19 Å (6 O)", "moved_from_there_Å": 0.42, "initial-state_shift_in_r²SCAN_eV": 0.19, "of_which_the_change_from_the_perfect_film_eV": 0.66, "absorption_in_the_perfect_film": {"cross-section_in_Mb_at_every_0.5_eV_from_528_eV": {"r²SCAN, whole hole": "0.00 0.00 0.00 0.01 0.03 0.10 0.26 0.55 0.86 0.96 0.89 0.77 0.61 0.52 0.52 0.51 0.49 0.49 0.48 0.54 0.72 0.86 0.80 0.60 0.47 0.43 0.41 0.40 0.37 0.35 0.35 0.35 0.36 0.38 0.39 0.39 0.40 0.39 0.40 0.44 0.47", "r²SCAN, half a hole": "0.00 0.00 0.01 0.03 0.08 0.18 0.34 0.60 0.85 0.98 1.05 0.92 0.71 0.65 0.63 0.61 0.60 0.55 0.53 0.69 0.90 1.00 0.90 0.73 0.61 0.56 0.54 0.48 0.44 0.42 0.40 0.40 0.43 0.44 0.45 0.45 0.44 0.44 0.46 0.49 0.51", "LAK, whole hole": "0.00 0.00 0.00 0.01 0.04 0.11 0.28 0.58 0.86 0.93 0.85 0.76 0.61 0.52 0.51 0.49 0.48 0.48 0.46 0.51 0.69 0.83 0.77 0.58 0.46 0.41 0.40 0.39 0.37 0.35 0.35 0.34 0.35 0.37 0.38 0.38 0.39 0.38 0.40 0.45 0.47"}, "peaks_in_eV_(and_Mb)": {"r²SCAN, whole hole": "532.4 (0.96), 538.6 (0.87)", "r²SCAN, half a hole": "533.0 (1.05), 538.5 (1.00)", "LAK, whole hole": "532.4 (0.93), 538.6 (0.83)"}, "edge_eV": {"r²SCAN, whole hole": 530.99, "r²SCAN, half a hole": 530.76, "LAK, whole hole": 530.92}, "mean_energy_eV": {"r²SCAN, whole hole": 538.35, "r²SCAN, half a hole": 538.33, "LAK, whole hole": 538.32}}, "absorption_with_the_defect": {"cross-section_in_Mb_at_every_0.5_eV_from_528_eV": {"r²SCAN, whole hole": "0.00 0.00 0.00 0.01 0.05 0.14 0.31 0.63 0.93 1.02 0.87 0.66 0.52 0.53 0.63 0.64 0.57 0.55 0.55 0.54 0.56 0.67 0.79 0.78 0.65 0.48 0.39 0.36 0.34 0.31 0.29 0.30 0.32 0.31 0.28 0.24 0.23 0.23 0.24 0.26 0.30", "r²SCAN, half a hole": "0.00 0.00 0.00 0.02 0.08 0.21 0.41 0.67 0.92 1.07 1.05 0.83 0.65 0.68 0.74 0.71 0.68 0.67 0.64 0.62 0.71 0.88 0.99 0.97 0.78 0.60 0.51 0.48 0.42 0.37 0.36 0.37 0.38 0.35 0.30 0.27 0.27 0.26 0.26 0.29 0.32", "LAK, whole hole": "0.00 0.00 0.00 0.02 0.08 0.17 0.35 0.66 0.91 0.96 0.82 0.62 0.51 0.54 0.65 0.64 0.57 0.55 0.54 0.51 0.51 0.63 0.77 0.76 0.62 0.47 0.38 0.35 0.33 0.31 0.29 0.30 0.31 0.31 0.27 0.23 0.22 0.23 0.24 0.26 0.30"}, "peaks_in_eV_(and_Mb)": {"r²SCAN, whole hole": "532.4 (1.02), 535.2 (0.66), 539.2 (0.81), 544.2 (0.32)", "r²SCAN, half a hole": "532.7 (1.09), 535.0 (0.74), 539.2 (1.00)", "LAK, whole hole": "532.3 (0.97), 535.2 (0.66), 539.2 (0.78)"}, "edge_eV": {"r²SCAN, whole hole": 530.86, "r²SCAN, half a hole": 530.63, "LAK, whole hole": 530.77}, "mean_energy_eV": {"r²SCAN, whole hole": 537.67, "r²SCAN, half a hole": 537.7, "LAK, whole hole": 537.62}}, "change_from_the_perfect_film_eV": {"edge": {"r²SCAN, whole hole": -0.13, "r²SCAN, half a hole": -0.13, "LAK, whole hole": -0.15}, "mean energy": {"r²SCAN, whole hole": -0.67, "r²SCAN, half a hole": -0.63, "LAK, whole hole": -0.7}}, "run_times": ["r²SCAN ground state, with core levels and field gradients, in VASP, 2 runs (155 to 156 atoms): 397 to 545 s each on 16 vCPUs (AMD EPYC).", "r²SCAN single point with a core hole, and its absorption at that density, in VASP, 2 runs (155 to 156 atoms): 1,570 to 1,619 s each on 16 vCPUs (Intel Xeon).", "r²SCAN single point with half a core hole, and its absorption at that density, in VASP, 2 runs (155 to 156 atoms): 1,543 to 1,631 s each on 16 vCPUs (Intel Xeon).", "LAK single point with a core hole, and its absorption at that density, in VASP, 2 runs (155 to 156 atoms): 2,166 to 2,690 s each on 16 vCPUs (AMD EPYC, Intel Xeon).", "LAK ground state, with core levels and field gradients, in VASP, 2 runs (155 to 156 atoms): 445 to 742 s each on 16 vCPUs (AMD EPYC, Intel Xeon)."]}